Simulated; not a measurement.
{"material": "amorphous SiO₂/largely crystalline HfO₂ with an oxide layer of 75% Mo and 25% Dy", "family": "dipole layers between amorphous silica and largely crystalline hafnia", "design": {"dopant": "Mo", "codopant": "Dy", "share": 25}, "added_cations_1e14_per_cm2": {"Dy": 1.81, "Mo": 5.44}, "method": "Learned potentials made this structure. NEP89 quenched the two films, and PET-MAD relaxed them, and then, with every mass set to 25 u, melted the middle of the stack at 5000 K, held it at 3200 K for 4.5 ps, cooled it to 1400 K in 9 ps and then to 100 K, and relaxed it. r²SCAN in our DFT code at 500 eV (PAW, Γ point, dipole correction) then relaxed it for up to 12 steps, towards 0.12 eV/Å. Atoms tagged 0 stayed where the potentials put them, and those tagged 2 moved as one body. The undoped stacks' and crystalline oxides' values were calculated beforehand in our DFT code, with the same PAW files. A threshold shift is the vacuum step of a blank, which is the same stack with a layer of HfO₂, less this stack's. The learned potential is poor for open 4f shells, so it melted Y in place of Dy, and only the DFT relaxation tells the two apart. There Dy is trivalent, with its 4f electrons held in the core, so their levels are left out of the gap.", "check_against_measurements": "This method missed its check: for six elements, differences between mean shifts were 0.32 V off, where 0.25 was allowed and predicting no change gives 0.44. That supports a large change's direction, and not its size. The other quantities are unchecked. Measured with Dy alone, in other stacks: about −0.25 V from a 1 nm cap, of which an unknown share reached the interface (Van Elshocht et al., Journal of Vacuum Science and Technology B 27, 209, 2009). No measured shift was compared for Mo.", "limits": "There is no silicon channel, gate metal or fixed charge, and the layer was put at the interface by hand. The potentials have no explicit long-range electrostatics. PET-MAD's energies favour large dipoles more than r²SCAN's do, so it probably exaggerates differences between layers. The slab's free faces can set its gap. The melt's height is fixed by an assumed volume for each oxide, which the added thickness mostly repeats.", "note": "This is one small glass. Its step scatters from glass to glass by 0.6 to 1.2 V, depending on the layer, so only the mean of many is a prediction. A state's shares are as our DFT code divides it among the atoms, and another division would give other shares.", "caution": "Some of these results are doubtful; see the notes after them.", "zero_of_the_shifts": "The blank only adds HfO₂ to HfO₂, which should shift nothing, yet its vacuum step lies 0.26 ± 0.05 V from that of the stack with no layer, for an unknown cause. So the zero of these shifts is unsure by about that much, and those from the blank were mostly more negative than the measured ones. This layer's mean shift is negative from the blank and positive from the stack with no layer, so the calculation doesn't show which way it moves a threshold.", "threshold_shift_of_all_cells_V": {"mean": -0.153, "standard_error": 0.077, "cells": 123, "mean_from_the_stack_with_no_layer": 0.105}, "r2SCAN": {"vacuum_step_hafnia_less_silica_eV": -1.099, "slab_gap_eV": 2.262, "highest_filled_state_shares": {"O": 0.94, "Si": 0.0, "Hf": 0.05, "Mo": 0.01, "Dy": 0.0}, "lowest_empty_state_shares": {"O": 0.38, "Si": 0.0, "Hf": 0.07, "Mo": 0.55, "Dy": 0.0}, "threshold_shift_V": -0.494, "largest_force_left_eV_per_angstrom": 0.066, "dopants": {"Dy": {"effective_coordination_number": 6.2, "oxygen_bond_angstrom": 2.288, "share_of_its_oxygens_on_Si": 0.17, "share_of_its_oxygens_on_Hf": 0.5}, "Mo": {"effective_coordination_number": 4.15, "oxygen_bond_angstrom": 1.792, "share_of_its_oxygens_on_Si": 0.0, "share_of_its_oxygens_on_Hf": 0.65}}, "Si_O_Si_bridges": 47, "oxygens_on_one_Si": 2, "O_O_bonds": 0}, "structure_from_the_learned_potentials": {"cell_angstrom": [10.5, 10.5, 30.0], "elements": "O O O Si O O Si O O Si Si Si O O Si Si O Si O Si O Si Si Si O O Si O Si O O O Si Si O O Si O O Si O O Si O O O O O O O O O O Si O Si Si O O Si O O O O O O O O Si O O O O O O O Hf Hf Hf Hf Hf Hf O Hf O Hf O O O O Hf O Hf O O O Hf O O Hf O O O O O O Hf Hf O O O O Hf Hf O O O O O O O O O O Hf O O O O O Hf Hf Hf Hf O Hf O Hf O O O O O Hf Mo Mo O Dy O O Dy O Mo O Mo O O O Mo O O O O O O O O O O O O Mo O", "tags": "10010000100000111011110111110010001010000100001011110011000110000111010121122221211111121222112222112211111121212121211121222121221122221212122111111111111111111111111111111", "positions_angstrom": [[1.37, 10.24, 12.598], [1.394, 6.51, 7.329], [8.62, 4.161, 5.071], [0.506, 6.452, 10.804], [8.257, 10.079, 8.611], [5.277, 7.773, 5.543], [3.845, 8.242, 6.111], [9.301, 0.424, 6.51], [5.027, 8.361, 10.045], [4.896, 7.31, 8.822], [1.675, 0.043, 8.697], [8.517, 4.153, 8.199], [9.757, 8.275, 7.243], [2.667, 0.768, 7.66], [8.403, 9.972, 10.306], [7.028, 2.281, 10.965], [5.653, 2.306, 11.841], [6.628, 7.547, 6.397], [4.325, 5.921, 9.456], [2.626, 0.214, 11.732], [4.021, 2.215, 9.789], [7.286, 7.664, 12.289], [4.367, 3.67, 6.114], [4.462, 8.27, 11.562], [9.908, 9.842, 10.932], [9.91, 5.456, 11.474], [8.398, 4.997, 11.114], [0.822, 7.745, 11.723], [2.022, 5.938, 5.946], [6.277, 7.185, 7.964], [7.733, 8.657, 11.08], [3.202, 4.806, 5.98], [3.911, 0.792, 6.649], [8.727, 9.536, 7.16], [6.535, 2.598, 9.43], [3.847, 7.892, 7.715], [0.206, 9.171, 12.229], [3.892, 2.138, 5.691], [4.679, 3.568, 7.703], [0.535, 7.675, 8.049], [0.061, 2.708, 6.24], [8.002, 3.471, 11.511], [7.195, 4.681, 5.742], [7.486, 8.92, 6.329], [1.434, 8.998, 8.293], [0.747, 5.16, 5.229], [7.382, 3.356, 19.098], [3.81, 9.864, 5.868], [10.441, 7.055, 9.414], [7.718, 0.816, 10.914], [5.705, 8.037, 12.589], [3.088, 1.714, 12.132], [7.202, 4.192, 7.28], [10.064, 4.243, 5.891], [7.426, 6.122, 11.798], [3.402, 5.617, 10.776], [5.148, 2.332, 8.632], [7.341, 6.294, 5.68], [0.371, 0.977, 8.496], [4.148, 2.649, 11.345], [2.241, 0.099, 10.179], [2.702, 7.331, 5.357], [9.688, 4.899, 7.342], [8.979, 2.593, 8.316], [5.714, 4.137, 5.264], [1.826, 5.574, 10.463], [3.854, 4.24, 11.49], [8.244, 5.016, 9.513], [9.943, 1.676, 7.364], [3.606, 6.916, 11.73], [5.21, 1.019, 7.645], [3.832, 9.665, 12.002], [9.951, 0.815, 24.929], [6.587, 6.936, 21.343], [8.243, 0.002, 18.563], [1.202, 3.208, 22.913], [2.954, 4.626, 23.394], [1.202, 1.963, 24.501], [8.208, 7.208, 24.504], [3.435, 3.298, 19.548], [6.454, 4.627, 23.393], [8.554, 6.668, 20.942], [3.321, 1.249, 18.983], [6.474, 8.209, 18.377], [1.31, 6.251, 18.774], [3.131, 7.232, 18.511], [3.144, 4.657, 21.287], [8.213, 8.457, 22.921], [9.764, 6.692, 16.057], [1.204, 5.736, 23.114], [9.955, 9.872, 23.407], [1.205, 8.457, 22.92], [1.226, 5.451, 20.658], [0.074, 9.188, 16.754], [9.958, 8.504, 24.883], [2.953, 8.506, 24.877], [8.203, 1.961, 24.499], [2.952, 3.258, 24.869], [2.651, 7.12, 20.706], [6.904, 2.704, 21.005], [9.952, 3.257, 24.874], [4.703, 0.487, 23.11], [8.019, 8.297, 19.71], [7.278, 8.261, 16.519], [6.602, 10.329, 21.01], [0.735, 1.453, 16.836], [4.786, 6.331, 20.984], [0.327, 5.565, 17.196], [4.705, 5.74, 23.106], [3.529, 7.85, 14.374], [6.451, 3.257, 24.865], [5.417, 10.045, 18.347], [2.951, 9.874, 23.403], [5.123, 5.142, 17.188], [2.958, 6.063, 24.922], [6.285, 4.52, 21.263], [8.205, 0.484, 23.114], [9.827, 4.951, 21.313], [9.849, 9.781, 21.247], [2.736, 10.175, 16.707], [2.953, 0.817, 24.925], [10.484, 7.32, 20.802], [1.201, 0.485, 23.116], [4.701, 3.214, 22.91], [6.453, 9.875, 23.402], [5.132, 2.026, 20.459], [6.455, 6.064, 24.921], [2.091, 6.734, 16.548], [8.209, 3.208, 22.912], [8.206, 5.737, 23.11], [9.086, 8.416, 15.338], [4.54, 0.062, 20.118], [4.702, 1.963, 24.495], [4.706, 7.21, 24.5], [9.954, 6.062, 24.926], [9.955, 4.623, 23.398], [6.601, 1.872, 16.623], [1.205, 7.209, 24.505], [4.285, 3.359, 17.664], [6.456, 8.506, 24.874], [2.971, 9.912, 21.242], [4.704, 8.462, 22.918], [6.451, 0.817, 24.923], [1.25, 8.907, 20.675], [2.872, 6.322, 14.927], [7.981, 4.602, 18.008], [5.617, 10.382, 15.089], [5.655, 8.213, 14.999], [1.842, 5.703, 13.746], [6.634, 6.031, 18.431], [4.439, 1.149, 16.983], [9.437, 3.987, 17.169], [1.179, 10.251, 17.589], [7.384, 1.957, 13.894], [1.444, 2.544, 15.52], [1.578, 3.796, 19.441], [9.974, 8.879, 13.619], [4.15, 5.408, 19.086], [8.359, 10.356, 20.246], [6.927, 4.554, 16.51], [8.588, 10.456, 15.489], [3.094, 2.017, 15.279], [4.733, 7.254, 17.062], [0.561, 2.407, 14.096], [1.484, 4.27, 16.107], [4.336, 5.275, 15.262], [0.561, 0.012, 19.266], [7.666, 7.805, 13.879], [4.785, 7.966, 19.652], [8.579, 1.602, 20.616], [9.084, 5.798, 18.892], [7.136, 0.947, 15.225], [2.142, 8.891, 18.779]]}, "structure_after_r2SCAN": {"cell_angstrom": [10.5, 10.5, 30.0], "elements": "O O O Si O O Si O O Si Si Si O O Si Si O Si O Si O Si Si Si O O Si O Si O O O Si Si O O Si O O Si O O Si O O O O O O O O O O Si O Si Si O O Si O O O O O O O O Si O O O O O O O Hf Hf Hf Hf Hf Hf O Hf O Hf O O O O Hf O Hf O O O Hf O O Hf O O O O O O Hf Hf O O O O Hf Hf O O O O O O O O O O Hf O O O O O Hf Hf Hf Hf O Hf O Hf O O O O O Hf Mo Mo O Dy O O Dy O Mo O Mo O O O Mo O O O O O O O O O O O O Mo O", "tags": "10010000100000111011110111110010001010000100001011110011000110000111010121122221211111121222112222112211111121212121211121222121221122221212122111111111111111111111111111111", "positions_angstrom": [[1.365, 10.261, 12.572], [1.394, 6.51, 7.329], [8.62, 4.161, 5.071], [0.533, 6.45, 10.784], [8.257, 10.079, 8.611], [5.277, 7.773, 5.543], [3.845, 8.242, 6.111], [9.301, 0.424, 6.51], [5.016, 8.379, 10.026], [4.896, 7.31, 8.822], [1.675, 0.043, 8.697], [8.517, 4.153, 8.199], [9.757, 8.275, 7.243], [2.667, 0.768, 7.66], [8.421, 9.991, 10.282], [7.048, 2.293, 10.953], [5.677, 2.299, 11.832], [6.628, 7.547, 6.397], [4.338, 5.915, 9.443], [2.632, 0.234, 11.723], [4.03, 2.217, 9.791], [7.294, 7.683, 12.246], [4.367, 3.67, 6.114], [4.454, 8.281, 11.543], [9.949, 9.85, 10.83], [9.918, 5.488, 11.476], [8.412, 5.017, 11.101], [0.9, 7.775, 11.638], [2.022, 5.938, 5.946], [6.277, 7.185, 7.964], [7.754, 8.684, 11.056], [3.202, 4.806, 5.98], [3.911, 0.792, 6.649], [8.727, 9.536, 7.16], [6.54, 2.6, 9.421], [3.847, 7.892, 7.715], [0.236, 9.186, 12.124], [3.892, 2.138, 5.691], [4.679, 3.568, 7.703], [0.535, 7.675, 8.049], [0.061, 2.708, 6.24], [8.018, 3.49, 11.486], [7.195, 4.681, 5.742], [7.486, 8.92, 6.329], [1.434, 8.998, 8.293], [0.747, 5.16, 5.229], [7.709, 3.379, 18.805], [3.81, 9.864, 5.868], [10.442, 7.029, 9.397], [7.752, 0.833, 10.916], [5.718, 8.069, 12.54], [3.108, 1.723, 12.135], [7.202, 4.192, 7.28], [10.064, 4.243, 5.891], [7.422, 6.144, 11.753], [3.417, 5.609, 10.76], [5.148, 2.332, 8.632], [7.341, 6.294, 5.68], [0.371, 0.977, 8.496], [4.171, 2.652, 11.346], [2.255, 0.108, 10.171], [2.702, 7.331, 5.357], [9.688, 4.899, 7.342], [8.979, 2.593, 8.316], [5.714, 4.137, 5.264], [1.839, 5.552, 10.449], [3.884, 4.244, 11.487], [8.256, 5.03, 9.502], [9.943, 1.676, 7.364], [3.621, 6.915, 11.701], [5.21, 1.019, 7.645], [3.831, 9.676, 11.988], [10.103, 0.707, 24.717], [6.771, 6.933, 21.018], [8.114, -0.22, 18.379], [1.354, 3.1, 22.701], [3.106, 4.518, 23.182], [1.354, 1.855, 24.288], [8.36, 7.1, 24.292], [3.686, 3.298, 19.463], [6.606, 4.519, 23.181], [8.736, 6.514, 20.68], [3.56, 1.279, 18.969], [6.667, 8.26, 18.256], [1.55, 6.137, 18.602], [3.277, 7.258, 18.356], [3.332, 4.641, 21.107], [8.365, 8.349, 22.709], [9.825, 6.797, 15.906], [1.355, 5.628, 22.901], [10.106, 9.764, 23.195], [1.357, 8.35, 22.708], [1.397, 5.356, 20.471], [0.142, 9.274, 16.54], [10.11, 8.396, 24.671], [3.105, 8.398, 24.665], [8.355, 1.853, 24.287], [3.103, 3.15, 24.657], [2.799, 7.094, 20.524], [7.296, 2.747, 20.693], [10.104, 3.149, 24.662], [4.854, 0.38, 22.898], [8.34, 8.16, 19.487], [7.35, 8.359, 16.386], [6.777, 10.001, 20.84], [0.818, 1.522, 16.728], [4.932, 6.378, 20.83], [0.429, 5.687, 17.029], [4.857, 5.632, 22.894], [3.609, 7.852, 14.259], [6.603, 3.149, 24.652], [5.494, 10.044, 18.17], [3.103, 9.766, 23.191], [5.277, 5.16, 17.033], [3.11, 5.955, 24.71], [6.491, 4.489, 21.056], [8.357, 0.376, 22.902], [9.979, 4.789, 21.069], [10.012, 9.639, 21.07], [2.835, 10.262, 16.635], [3.105, 0.71, 24.713], [10.655, 7.178, 20.613], [1.353, 0.378, 22.904], [4.852, 3.106, 22.698], [6.605, 9.767, 23.19], [5.602, 1.88, 20.3], [6.607, 5.956, 24.709], [2.124, 6.925, 16.394], [8.361, 3.1, 22.7], [8.358, 5.629, 22.898], [9.114, 8.496, 15.213], [4.742, -0.012, 19.994], [4.854, 1.855, 24.282], [4.858, 7.102, 24.288], [10.106, 5.954, 24.714], [10.107, 4.515, 23.186], [6.748, 1.875, 16.602], [1.357, 7.101, 24.293], [4.511, 3.37, 17.579], [6.608, 8.398, 24.662], [3.102, 9.843, 21.046], [4.856, 8.354, 22.706], [6.603, 0.709, 24.711], [1.378, 8.836, 20.505], [2.917, 6.347, 14.84], [8.177, 4.619, 17.642], [5.695, 10.502, 14.965], [5.68, 8.326, 14.92], [1.86, 5.771, 13.656], [6.889, 6.066, 18.152], [4.575, 1.188, 16.914], [9.609, 4.062, 16.731], [1.243, 10.287, 17.439], [7.443, 2.178, 13.894], [1.549, 2.664, 15.469], [1.836, 3.705, 19.287], [9.922, 8.866, 13.444], [4.381, 5.466, 18.946], [8.474, 10.152, 20.057], [7.015, 4.555, 16.233], [8.695, 10.559, 15.283], [3.175, 2.08, 15.247], [4.861, 7.28, 16.921], [0.722, 2.572, 14.012], [1.696, 4.403, 16.031], [4.35, 5.264, 15.188], [0.62, 0.033, 19.096], [7.656, 7.823, 13.832], [4.914, 8.04, 19.505], [8.778, 1.395, 20.35], [9.344, 5.744, 18.6], [7.227, 1.049, 15.131], [2.142, 8.831, 18.575]]}, "notes_on_the_results": {"known_limit": "Where our DFT code holds a lanthanide's 4f shell in the core, it uses pslibrary's PAW files with an added f projector. That projector was set by agreement with VASP, so a repeat in VASP isn't wholly independent. "}, "run_times": ["melt and quench of 2 cells with the learned potential PET-MAD, 64 runs (173 atoms): 3,286 to 8,444 s each on 4 vCPUs (AMD EPYC, Intel Xeon).", "r²SCAN relaxation in our DFT code, 126 runs (173 atoms): 131 to 970 s each on 16 vCPUs (AMD EPYC, Intel Xeon).", "HSE06 single point in our DFT code, 4 runs (173 atoms): 811 to 1,374 s each on 16 vCPUs (AMD EPYC, Intel Xeon)."]}